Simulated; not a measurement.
{"formula": "Sc3Au4Si4", "space_group": "Immm", "property": "relaxed structure and formation energy", "method": {"name": "r²SCAN", "program": "our DFT code", "known_error": "On alloys and other crystals with few anions or none in our tests, it missed measured formation enthalpies by 0.05 eV per atom and volumes by 1.5% on average. Its competing phases and elements may have used any of our builds. Put on one zero, their energies agreed within 0.13 meV per atom in nine of ten, but about one magnetic run in fifty ended in another state."}, "notes": ["A learned potential took the relaxation's first steps, and DFT finished it. No distortion of lower symmetry was looked for, except any that an order of spins or orbitals brings, so the crystal may be unstable against one.", "The values with spin–orbit coupling rest on a further run, with no atom moved. All the others leave it out. In our tests on six compounds, our DFT code and VASP differed by 0.01 eV per atom on average in the coupling's effect on the formation energy.", "The hull is built from a list of measured and predicted phases of these elements, in the same method. Most of those were relaxed by a learned potential and then loosely by DFT, which in a few left the potential's cell as it was.", "In our tests the cohesive energies of 22 transition metals missed by 0.4 eV per atom on average, and a compound carries its elements' errors in proportion.", "The states at the Fermi level are averaged over about 0.1 eV.", "A label such as Sc1 counts that element's sites, in the structure's order.", "The formation energy is relative to hcp Sc (ferromagnetic in r²SCAN, unlike the real metal; the moments lower that metal by about 40 meV per Sc atom), fcc Au and diamond Si.", "Our list of phases has no other structure of this formula, so none was compared."], "structure": {"cell": {"a": 4.103, "b": 6.835, "c": 13.687}, "sites": [["Sc", "2a", 0, 0, 0], ["Sc", "4j", 0.5, 0, 0.3781], ["Au", "8l", 0, 0.2959, 0.3341], ["Si", "4h", 0, 0.1747, 0.5], ["Si", "4i", 0, 0, 0.2168]], "relaxed_in": "r²SCAN", "before_relaxation": {"source": "a calculated one from the Alexandria database", "space_group": "Immm", "cell": {"a": 4.123, "b": 6.881, "c": 13.774}, "sites": [["Sc", "2a", 0, 0, 0], ["Sc", "4j", 0.5, 0, 0.3792], ["Au", "8l", 0, 0.2954, 0.334], ["Si", "4h", 0, 0.1744, 0.5], ["Si", "4i", 0, 0, 0.217]]}}, "values": {"formation_energy_eV_per_atom": -0.626, "energy_above_hull_meV_per_atom": 51, "cohesive_energy_eV_per_atom": 4.67, "band_gap_eV": 0.0, "states_at_fermi_level_per_eV_per_atom": 0.22, "unenhanced_sommerfeld_coefficient_mJ_per_K2_per_mol_of_atoms": 0.52, "density_g_per_cm3": 8.95, "volume_Å3_per_atom": 17.45, "magnetic_order": "none", "formation_energy_with_spin_orbit_eV_per_atom": -0.651, "band_gap_with_spin_orbit_eV": 0.0, "states_at_fermi_level_with_spin_orbit_per_eV_per_atom": 0.23, "dimensions_of_bonding": 3, "is_polar": false, "nearest_neighbours_Å": {"Si–Si": 2.39, "Au–Si": 2.42, "Sc–Si": 2.9}, "neighbours": {"Sc1": "6 Si (2 at 2.97 and 4 at 3.03 Å) and 8 Au at 3.36 Å", "Sc2": "6 Si (4 at 2.90 and 2 at 3.01 Å), 6 Au (4 at 2.94 and 2 at 3.22 Å) and 1 Sc at 3.34 Å", "Au": "4 Si (1 at 2.42 and 3 at 2.58 Å), 1 Au at 2.79 Å and 5 Sc (2 at 2.94, 1 at 3.22 and 2 at 3.36 Å) [2 more Au at 3.15 Å]", "Si1": "1 Si at 2.39 Å, 2 Au at 2.42 Å and 6 Sc (4 at 2.90 and 2 at 3.03 Å)", "Si2": "6 Au at 2.58 Å and 3 Sc (1 at 2.97 and 2 at 3.01 Å)"}, "lowest_mixture_of_other_formulas": [{"formula": "ScAuSi", "space_group": "P-6m2", "share_of_atoms": 0.545, "formation_energy_eV_per_atom": -0.805, "structure_is_from": "the Materials Project"}, {"formula": "ScAu2", "space_group": "I4/mmm", "share_of_atoms": 0.273, "formation_energy_eV_per_atom": -0.874, "structure_is_from": "the Materials Project"}, {"formula": "Si", "share_of_atoms": 0.182}], "energy_above_that_mixture_meV_per_atom": 51}, "notes_on_the_results": {"notes": ["The relaxed crystal is itself among the listed phases, one built by analogy with a form of Sc₃Cu₄Si₄.", "No lower state came from starting with parallel or opposed spins."]}, "run_times": {"relaxation_and_ground_state": ["The learned potential PET-MAD, first guess at the structure, which DFT may not use (11 atoms): 9 s on 4 vCPUs (Intel Xeon).", "Our DFT code, r²SCAN single point, 9 runs (11 atoms): from 9 s (160 k-points, light settings) to 24 s (480 k-points) on 4 vCPUs (AMD EPYC), summing to 2.2 min.", "Our DFT code, r²SCAN single point, 4 runs (22 atoms, spin-polarised, light settings): from 13 s (80 k-points) to 23 s (120 k-points) on 16 vCPUs (AMD EPYC), summing to 74 s.", "Our DFT code, r²SCAN relaxation (11 atoms, 192 k-points, 6 steps): 10 s on 16 vCPUs (AMD EPYC).", "Our DFT code, r²SCAN single point with band energies (11 atoms, 240 k-points, bands at 193 k-points): 13 s on 16 vCPUs (AMD EPYC).", "Our DFT code, r²SCAN single point with density of states (11 atoms, 135 k-points, 1,080-point k-mesh for the density of states): 12 s on 16 vCPUs (AMD EPYC).", "Our DFT code, r²SCAN+SOC single point with density of states (11 atoms, 135 k-points, 1,080-point k-mesh for the density of states): 32 s on 16 vCPUs (AMD EPYC).", "Together these used 47 vCPU-minutes."]}}